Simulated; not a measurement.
{"fragment": "NH2", "formula": "H2N", "covered_by": "NH*, 6 in the cell, or 5.9 a nm²", "face": "Ru(0001)", "about": "Part of a network of reactions for the thermal atomic layer deposition of Ru on itself. The slab was cut from the crystal at rev-vdW-DF2's lattice (a = 2.711, c = 4.276 Å), and is 6.4 Å thick, with its lowest 50% of atoms held. In rev-vdW-DF2's tests of this slab with Cl, CO and an adatom, a finer k-mesh than the energies' moved an energy of adsorption by up to 0.01 eV (0.5%), a wider cell (where the site was the same) by 0.01 eV (0.6%), and more held layers by 0.07 eV (3.3%), where the percentages are of those energies' mean size.", "method": "Plane-wave PAW DFT in our DFT code. rev-vdW-DF2 made the structures and vibrations, from starts that learned potentials proposed, and r²SCAN+rVV10, optB88-vdW and RPBE are single points on those structures. optB88-vdW is close kin to rev-vdW-DF2, so their agreement shows little. RPBE has no dispersion, so it binds large fragments too weakly, to the slab and to each other. A star marks what is adsorbed. Energies are electronic, with no zero-point energy unless they say so. PET-MAD ran with D3 dispersion. The slab is Ru64, with its lowest 32 atoms held, in a cell of 1.02 nm² by 22.5 Å, with a dipole correction. Its k-mesh is 2×2 shifted for structures and 3×3 shifted for energies, which are extrapolated from a Gaussian smearing of 0.2 eV. Each energy had a search for lower electronic states. rev-vdW-DF2's also tested for a magnet, and the other methods have spin only where it found one. In a bond or a structure the slab's atoms are marked (s) and the layer's (l), and z is from the slab's highest atom under the layer alone. Atoms count as bonded within 1.22 times the sum of their covalent radii plus 0.1 Å, and hollows of different stacking aren't told apart. Wavenumbers are with the slab held still, so by the reduced mass the stretch of a bond to one of its atoms is too low, by up to about half where that atom is much the lighter. The layer is held still too, so the stretch of a heavy atom's bond to one of its light atoms can be several times too low. The layer's copies are spectators, and whatever the equation names is added to them. Every structure has that same count, which stay whole on the slab but are arranged anew, and its energy is taken against the layer alone, as its own search arranged it, which needn't be the lowest way. What is added can squeeze the spectators into the rest of a small cell, which can cost more than on a wide face at this coverage. Only a metal atom that is added, bare or in a complex, may bond to spectators, and not if one of its ligands is their like. Any other bond to one counts as another species, and so as another step. Whether such a layer would form, or last at a process's temperature, isn't tested here.", "the_layer_alone_in_rev-vdW-DF2": {"copies_by_their_bonds": {"N to 3 Ru": 6}}, "known_errors": ["Against 9 binding energies of H, O and small molecules on Ru, Rh and Ir, derived from measurements, the mean absolute error was 0.33 eV (29% of the mean size) in rev-vdW-DF2, 0.49 (43%) in r²SCAN+rVV10, 0.33 (29%) in optB88-vdW and 0.29 (25%) in RPBE. In rev-vdW-DF2, all of them were too strong. RPBE's error is mostly that of NH₃ and two alkanes, which it binds too weakly or not at all. In rev-vdW-DF2, 7 differences between them of over 0.2 eV (0.61 on average) were 25% off, and 100% had the right sign. So rev-vdW-DF2 missed our pass mark (0.2 eV and 25%, with differences under 50% off and 85% right in sign). Trends between faces are barely tested. No measured case had a halogen, a precursor or a large ligand, or was on Mo or a compound.", "That check is of clean faces. Among spectators only two values were checked, water's binding among O on Ru and CO's barrier to burning among O on Rh (with 0.44 of a layer, against the measured 0.5), and the mean absolute error was 0.18 eV (20% of the mean size) in rev-vdW-DF2, 0.33 (37%) in r²SCAN+rVV10, 0.18 (21%) in optB88-vdW and 0.27 (30%) in RPBE. These are too few for a pass.", "A lower arrangement may exist. A fragment that is no step's reactant has seldom had such a start.", "Of 161 random states and tops on covered faces, a search twice as long from another seed found one lower by over 0.1 eV for 29 (18%), by 1.12 eV at most, and only a higher one for 25. It found one for 1 of the 2 that had none.", "In 14 random cases with no spin in the narrower cells, VASP's r²SCAN+rVV10 gave the saddles' heights over their two ends within 0.008 eV of this program's on average (1.0% of their mean size), and 0.04 eV at worst."], "search": "The learned potential PET-MAD relaxed 56 starts, and then 32 changes to the lowest. Another learned potential relaxed the lowest again. DFT relaxed 4 of the proposed structures.", "reaction": "NH3(g) → NH2* + 0.5 H2(g)", "its_energy_eV": {"covered": {"rev-vdW-DF2": -0.56, "r²SCAN+rVV10": -0.63, "optB88-vdW": -0.55, "RPBE": 0.03, "range": "0.66 eV, 149% of their mean size (0.08 eV without RPBE)", "signs": "too near zero to tell"}, "clean": {"rev-vdW-DF2": -0.75, "r²SCAN+rVV10": -0.81, "optB88-vdW": -0.73, "RPBE": -0.18}}, "rise_from_the_clean_face_eV": {"rev-vdW-DF2": 0.19, "r²SCAN+rVV10": 0.18, "optB88-vdW": 0.18, "RPBE": 0.21, "range": "0.03 eV, 16% of their mean size (0.01 eV without RPBE)", "signs": "agree"}, "in_rev-vdW-DF2": {"bonded": "N to 2 Ru", "bonded_on_the_clean_face": "N to 2 Ru", "bonds_to_the_slab_Å": {"N1–Ru(s)": [2.1, 2.11]}, "own_bonds_Å": {"N1–H2": 1.02, "N1–H3": 1.02}, "bader_charge_e": -0.34, "bader_charges_e": {"N1": -1.03, "H2": 0.35, "H3": 0.34}, "work_function_eV": {"the_layer_alone": 3.61, "with_it": 3.29}, "wavenumbers_cm-1": "189 326 488 642 692 711 1476 3308 3406", "to_the_nearest_spectators_Å": ["H2–N(l) 2.83", "N1–N(l) 3.00", "H3–N(l) 4.14"], "structure_Å": "N1 0.00 0.00 1.60; H2 -0.01 0.83 2.20; H3 0.01 -0.84 2.18; Ru(s) -1.41 0.10 0.03; Ru(s) 1.15 0.08 -0.15; N(l) 1.17 3.21 1.20; N(l) -2.85 0.84 1.20; N(l) -2.78 -3.73 1.19"}, "run_times": ["a search for a fragment's layers with the learned potential PET-MAD (104 atoms): 1,012 s on 16 vCPUs (AMD EPYC).", "anneals by molecular dynamics, and relaxations with a learned potential, and not DFT (76 atoms): 72 s on one shared H100.", "relaxations with a learned potential, and not DFT, 2 runs (76 to 79 atoms): 1 s each on one shared H100.", "rev-vdW-DF2 relaxation of a slab in our DFT code, 9 runs (76 to 79 atoms): 35 to 60 s each on 16 vCPUs (AMD EPYC).", "rev-vdW-DF2 single point on a slab in our DFT code, with a search for lower electronic states, 5 runs (76 to 79 atoms): 16 to 322 s each on 16 vCPUs (AMD EPYC, Intel Xeon).", "a search for a fragment's poses with the learned potential PET-MAD (67 atoms): 60 s on 16 vCPUs (AMD EPYC).", "a search for a fragment's poses among spectators with the learned potential PET-MAD (79 atoms): 79 s on 16 vCPUs (AMD EPYC).", "r²SCAN+rVV10 single point on a slab in our DFT code, with a search for lower electronic states, 3 runs (76 to 79 atoms): 106 to 196 s each on 16 vCPUs (AMD EPYC, Intel Xeon).", "optB88-vdW single point on a slab in our DFT code, with a search for lower electronic states, 3 runs (76 to 79 atoms): 37 to 42 s each on 16 vCPUs (AMD EPYC).", "RPBE single point on a slab in our DFT code, with a search for lower electronic states, 3 runs (76 to 79 atoms): 29 to 71 s each on 16 vCPUs (AMD EPYC, Intel Xeon).", "rev-vdW-DF2 force constants of an adsorbate by finite differences in our DFT code (79 atoms): 187 s on 16 vCPUs (AMD EPYC)."]}